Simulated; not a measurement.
{"material": "amorphous SiO₂/largely crystalline HfO₂ with an oxide layer of 50% Mg and 50% Tm, at 3.6×10¹⁴ cations/cm²", "family": "thinner and thicker dipole layers between amorphous silica and largely crystalline hafnia", "design": {"dopant": "Mg", "codopant": "Tm", "share": 50, "cations": 4}, "added_cations_1e14_per_cm2": {"Mg": 1.81, "Tm": 1.81}, "method": "Learned potentials made this structure. NEP89 quenched the two films, and PET-MAD relaxed them, and then, with every mass set to 25 u, melted the middle of the stack at 5000 K, held it at 3200 K for 4.5 ps, cooled it to 1400 K in 9 ps and then to 100 K, and relaxed it. r²SCAN in our DFT code at 500 eV (PAW, Γ point, dipole correction) then relaxed it for up to 12 steps, towards 0.12 eV/Å. Atoms tagged 0 stayed where the potentials put them, and those tagged 2 moved as one body. The undoped stacks' and crystalline oxides' values were calculated beforehand in our DFT code, with the same PAW files. A threshold shift is the vacuum step of a blank, which is the same stack with a layer of HfO₂, less this stack's. The learned potential is poor for open 4f shells, so it melted Lu in place of Tm, and only the DFT relaxation tells the two apart. There Tm is trivalent, with its 4f electrons held in the core, so their levels are left out of the gap. The blank's layer has as many cations as this one. What HSE06 adds to the blank is taken from a blank with eight. No cell was tested for whether bonds still join the silica to the hafnia.", "check_against_measurements": "At this dose the method failed its check. With La, Al and Y, mean shifts from the blank were 0.165 V off, where predicting no shift gives 0.166, though the three came out in the measured order. From the stack with no layer, which wasn't the check's zero, they were 0.05 V off. The measured values were interpolated or scaled from other doses, and the other elements and quantities are unchecked at this one. Measured with Mg alone, in other stacks: −0.2 V (Ritzenthaler et al., ICICDT 2015) and −0.5 V (Sato et al., VLSI Symposium 2008), both at unknown doses. No measured shift was compared for Tm.", "limits": "There is no silicon channel, gate metal or fixed charge, and the layer was put at the interface by hand. The potentials have no explicit long-range electrostatics. PET-MAD's energies favour large dipoles more than r²SCAN's do, so it probably exaggerates differences between layers. The slab's free faces can set its gap. The melt's height is fixed by an assumed volume for each oxide, which the added thickness mostly repeats.", "note": "This is one small glass. Its step scatters from glass to glass by 0.6 to 1.2 V, depending on the layer, so only the mean of many is a prediction. A state's shares are as our DFT code divides it among the atoms, and another division would give other shares.", "caution": "Some of these results are doubtful; see the notes after them.", "zero_of_the_shifts": "The blank only adds HfO₂ to HfO₂, which should shift nothing, yet its vacuum step lies 0.21 ± 0.05 V from that of the stack with no layer, for an unknown cause. So the zero of these shifts is unsure by about that much, and those from the blank were mostly more negative than the measured ones.", "threshold_shift_of_all_cells_V": {"mean": -0.26, "standard_error": 0.084, "cells": 127, "mean_from_the_stack_with_no_layer": -0.047}, "r2SCAN": {"vacuum_step_hafnia_less_silica_eV": -2.27, "slab_gap_eV": 3.716, "highest_filled_state_shares": {"O": 0.94, "Si": 0.04, "Hf": 0.0, "Tm": 0.0, "Mg": 0.01}, "lowest_empty_state_shares": {"O": 0.4, "Si": 0.0, "Hf": 0.59, "Tm": 0.0, "Mg": 0.01}, "threshold_shift_V": 0.894, "largest_force_left_eV_per_angstrom": 0.654, "dopants": {"Mg": {"effective_coordination_number": 3.75, "oxygen_bond_angstrom": 1.93, "share_of_its_oxygens_on_Si": 0.75, "share_of_its_oxygens_on_Hf": 0.38}, "Tm": {"effective_coordination_number": 6.67, "oxygen_bond_angstrom": 2.311, "share_of_its_oxygens_on_Si": 0.62, "share_of_its_oxygens_on_Hf": 0.69}}, "Si_O_Si_bridges": 41, "oxygens_on_one_Si": 14, "O_O_bonds": 0}, "structure_from_the_learned_potentials": {"cell_angstrom": [10.5, 10.5, 27.0], "elements": "O O O O Si O O Si O O O Si O O Si O O Si O O O O O O O O O O Si O Si O Si O O Si O Si O O O O Si O Si O O Si O O Si Si Si O O Si O O O O O Si Si O Si Si O Si Si Si O O O O O O O O O O Hf Hf Hf Hf Hf O Hf O O Hf Hf O O O O O O O O Hf O O O Hf Hf O Hf O O Hf Hf O Hf O O Hf O O O O O O Hf O O Hf Hf Hf O O Hf Hf Hf O Hf O O O O O O O O O O O O Tm Mg Tm O Mg O", "tags": "010000101011000010001100101101100111011101101010101010001111111000110110212121212221211122121222221122121221111222212111122112112111222211111221111111111", "positions_angstrom": [[1.927, 1.31, 7.407], [8.017, 9.17, 12.293], [3.949, 4.829, 5.636], [0.362, 1.265, 5.286], [1.901, 1.433, 5.774], [4.692, 8.739, 5.152], [3.702, 3.505, 12.145], [2.369, 4.428, 5.766], [1.099, 1.468, 12.071], [0.579, 6.617, 7.21], [0.547, 6.829, 11.988], [2.807, 4.754, 11.858], [9.398, 4.539, 6.987], [5.057, 4.369, 7.837], [8.849, 8.543, 5.832], [2.846, 0.21, 5.26], [0.44, 9.385, 11.841], [0.757, 1.27, 8.524], [10.086, 7.746, 5.111], [2.122, 8.178, 5.631], [9.26, 0.69, 11.015], [9.426, 7.49, 14.03], [7.41, 8.107, 5.199], [7.438, 3.297, 8.212], [5.42, 2.549, 9.808], [5.612, 6.641, 6.446], [4.749, 8.113, 9.577], [2.351, 8.166, 10.544], [5.364, 5.053, 6.406], [7.612, 5.967, 12.185], [4.807, 1.309, 14.895], [6.166, 9.104, 7.27], [8.04, 3.655, 6.735], [9.116, 4.225, 10.819], [0.302, 5.23, 9.292], [8.903, 7.969, 9.034], [9.86, 1.13, 7.719], [0.374, 0.391, 11.213], [4.182, 0.614, 11.321], [0.5, 2.671, 9.407], [2.357, 2.89, 5.213], [8.029, 9.214, 9.663], [8.55, 8.841, 13.794], [6.804, 4.389, 5.925], [0.156, 3.987, 10.321], [1.598, 4.3, 7.222], [4.349, 7.842, 12.313], [5.981, 8.136, 5.962], [6.622, 0.425, 11.17], [1.528, 5.65, 5.011], [5.336, 1.031, 10.285], [9.491, 1.085, 6.132], [6.088, 3.777, 8.991], [8.904, 10.156, 5.68], [3.611, 9.394, 7.458], [0.962, 7.053, 5.693], [1.299, 4.266, 11.431], [10.399, 8.068, 9.632], [8.3, 6.571, 9.584], [1.0, 0.193, 9.679], [6.554, 4.824, 10.103], [8.06, 10.137, 10.984], [3.774, 7.456, 10.761], [8.875, 8.168, 7.406], [4.966, 9.235, 8.349], [0.256, 5.11, 7.725], [3.522, 5.851, 10.834], [7.94, 5.422, 10.735], [3.306, 9.262, 5.858], [0.792, 8.053, 10.98], [5.271, 0.173, 8.954], [8.444, 2.309, 5.912], [2.556, 6.655, 21.927], [2.612, 0.207, 18.344], [2.552, 1.406, 21.93], [7.106, 8.446, 14.507], [6.054, 9.095, 21.985], [9.524, 0.595, 18.272], [4.301, 1.445, 19.975], [0.726, 5.842, 16.096], [9.555, 5.284, 20.455], [4.304, 2.698, 21.559], [0.805, 7.947, 21.557], [9.534, 4.605, 16.319], [7.803, 7.948, 21.557], [0.911, 0.56, 16.234], [1.027, 6.828, 17.776], [7.725, 0.438, 16.362], [7.803, 1.448, 19.974], [0.804, 2.697, 21.558], [1.061, 1.725, 17.855], [2.555, 9.096, 21.989], [2.848, 7.916, 17.444], [0.806, 4.169, 20.169], [0.8, 1.446, 19.973], [2.555, 3.847, 21.987], [9.553, 6.652, 21.927], [7.801, 6.697, 19.972], [5.108, 2.841, 15.297], [0.619, 6.338, 13.913], [6.052, 6.654, 21.927], [9.554, 3.843, 21.98], [5.796, 7.956, 17.479], [2.557, 0.034, 20.46], [9.638, 9.988, 16.465], [6.054, 1.405, 21.93], [6.054, 5.284, 20.456], [7.87, 3.27, 16.581], [9.478, 5.87, 18.109], [7.605, 6.88, 17.786], [4.226, 1.543, 17.97], [7.804, 9.421, 20.169], [6.054, 0.034, 20.459], [9.555, 9.092, 21.98], [6.055, 3.846, 21.984], [7.613, 1.638, 17.887], [4.302, 6.695, 19.97], [8.202, 8.538, 16.969], [4.58, 5.816, 15.866], [2.748, 2.744, 17.617], [6.042, 5.448, 18.24], [4.304, 4.168, 20.17], [4.304, 7.946, 21.557], [6.088, 0.283, 18.35], [6.098, 0.452, 14.407], [7.805, 2.698, 21.558], [6.314, 9.441, 16.098], [6.065, 4.183, 16.472], [4.304, 9.419, 20.17], [2.575, 5.551, 18.369], [3.813, 7.0, 14.255], [4.249, 6.596, 17.791], [9.556, 0.034, 20.457], [0.808, 9.42, 20.171], [2.555, 5.283, 20.457], [7.804, 4.17, 20.168], [3.658, 0.852, 13.872], [7.583, 5.726, 16.031], [5.827, 2.835, 17.949], [0.451, 8.572, 17.01], [10.4, 3.18, 17.289], [9.554, 1.402, 21.93], [0.803, 6.695, 19.973], [2.055, 7.772, 14.645], [2.563, 5.591, 13.313], [9.384, 10.002, 14.497], [9.704, 4.875, 14.33], [2.46, 9.512, 16.125], [8.079, 6.043, 13.982], [5.156, 9.862, 12.838], [4.419, 0.432, 16.281], [2.921, 1.795, 12.308], [4.532, 8.728, 14.978]]}, "structure_after_r2SCAN": {"cell_angstrom": [10.5, 10.5, 27.0], "elements": "O O O O Si O O Si O O O Si O O Si O O Si O O O O O O O O O O Si O Si O Si O O Si O Si O O O O Si O Si O O Si O O Si Si Si O O Si O O O O O Si Si O Si Si O Si Si Si O O O O O O O O O O Hf Hf Hf Hf Hf O Hf O O Hf Hf O O O O O O O O Hf O O O Hf Hf O Hf O O Hf Hf O Hf O O Hf O O O O O O Hf O O Hf Hf Hf O O Hf Hf Hf O Hf O O O O O O O O O O O O Tm Mg Tm O Mg O", "tags": "010000101011000010001100101101100111011101101010101010001111111000110110212121212221211122121222221122121221111222212111122112112111222211111221111111111", "positions_angstrom": [[1.927, 1.31, 7.407], [7.967, 9.389, 12.228], [3.949, 4.829, 5.636], [0.362, 1.265, 5.286], [1.901, 1.433, 5.774], [4.692, 8.739, 5.152], [3.786, 3.639, 12.278], [2.369, 4.428, 5.766], [1.226, 1.43, 12.083], [0.579, 6.617, 7.21], [0.523, 6.843, 11.816], [2.868, 4.838, 11.852], [9.398, 4.539, 6.987], [5.057, 4.369, 7.837], [8.849, 8.543, 5.832], [2.846, 0.21, 5.26], [0.472, 9.38, 11.77], [0.757, 1.27, 8.524], [10.086, 7.746, 5.111], [2.122, 8.178, 5.631], [9.399, 0.765, 10.947], [9.43, 7.753, 13.884], [7.41, 8.107, 5.199], [7.438, 3.297, 8.212], [5.348, 2.591, 9.775], [5.612, 6.641, 6.446], [4.818, 8.036, 9.475], [2.437, 8.199, 10.515], [5.364, 5.053, 6.406], [7.588, 6.084, 12.094], [4.73, 1.725, 14.812], [6.166, 9.104, 7.27], [8.04, 3.655, 6.735], [9.16, 4.277, 10.845], [0.333, 5.24, 9.29], [8.958, 7.988, 9.002], [9.86, 1.13, 7.719], [0.489, 0.406, 11.186], [4.402, 0.685, 11.54], [0.493, 2.668, 9.425], [2.357, 2.89, 5.213], [8.114, 9.254, 9.626], [8.661, 9.163, 13.714], [6.804, 4.389, 5.925], [0.197, 4.008, 10.326], [1.598, 4.3, 7.222], [4.54, 7.911, 12.152], [5.981, 8.136, 5.962], [6.794, 0.641, 10.979], [1.528, 5.65, 5.011], [5.354, 1.096, 10.313], [9.491, 1.085, 6.132], [6.087, 3.789, 8.979], [8.904, 10.156, 5.68], [3.611, 9.394, 7.458], [0.962, 7.053, 5.693], [1.39, 4.269, 11.403], [10.482, 8.124, 9.509], [8.366, 6.592, 9.548], [1.101, 0.202, 9.659], [6.592, 4.836, 10.074], [8.164, 10.28, 10.849], [3.862, 7.464, 10.677], [8.875, 8.168, 7.406], [4.966, 9.235, 8.349], [0.256, 5.11, 7.725], [3.569, 5.87, 10.762], [7.973, 5.454, 10.689], [3.306, 9.262, 5.858], [0.857, 8.087, 10.857], [5.175, 0.14, 9.061], [8.444, 2.309, 5.912], [2.761, 7.366, 21.646], [2.771, 0.958, 18.118], [2.757, 2.117, 21.648], [7.216, 9.112, 14.501], [6.259, 9.806, 21.704], [9.735, 1.092, 18.056], [4.506, 2.156, 19.694], [0.885, 6.252, 15.958], [9.76, 5.995, 20.174], [4.51, 3.41, 21.278], [1.01, 8.658, 21.276], [9.633, 5.131, 16.241], [8.008, 8.659, 21.276], [1.048, 1.208, 15.98], [1.227, 7.454, 17.486], [8.02, 1.16, 16.026], [8.008, 2.159, 19.693], [1.01, 3.408, 21.277], [1.237, 2.34, 17.603], [2.76, 9.807, 21.708], [3.019, 8.524, 16.973], [1.011, 4.88, 19.888], [1.005, 2.158, 19.692], [2.76, 4.558, 21.706], [9.758, 7.363, 21.646], [8.007, 7.409, 19.691], [5.032, 3.172, 15.522], [0.716, 6.648, 13.765], [6.258, 7.366, 21.646], [9.76, 4.554, 21.699], [5.986, 8.614, 17.265], [2.762, 0.745, 20.179], [9.854, 10.585, 16.2], [6.259, 2.117, 21.648], [6.259, 5.995, 20.175], [7.912, 3.86, 16.123], [9.663, 6.513, 17.905], [7.788, 7.538, 17.538], [4.415, 2.239, 17.641], [8.009, 10.132, 19.888], [6.259, 0.746, 20.178], [9.76, 9.803, 21.699], [6.26, 4.557, 21.703], [7.998, 2.374, 17.581], [4.507, 7.407, 19.689], [8.38, 9.263, 16.892], [4.743, 6.32, 15.671], [2.862, 3.413, 17.355], [6.22, 6.115, 17.995], [4.509, 4.88, 19.889], [4.509, 8.657, 21.276], [6.405, 0.937, 18.013], [6.026, 0.996, 14.188], [8.01, 3.41, 21.277], [6.519, 10.255, 16.117], [6.157, 4.767, 16.326], [4.509, 10.13, 19.889], [2.786, 6.239, 18.109], [3.866, 7.346, 14.043], [4.433, 7.298, 17.526], [9.761, 0.745, 20.176], [1.013, 10.131, 19.89], [2.76, 5.995, 20.176], [8.009, 4.882, 19.887], [3.339, 1.347, 14.147], [7.8, 6.309, 15.874], [6.103, 3.498, 17.881], [0.624, 9.111, 16.583], [10.085, 3.584, 17.411], [9.76, 2.113, 21.649], [1.008, 7.406, 19.692], [2.09, 8.151, 14.309], [2.612, 5.825, 13.216], [9.615, 10.318, 14.234], [9.873, 5.163, 14.259], [2.573, 10.084, 15.518], [8.237, 6.197, 13.796], [5.719, 9.863, 12.804], [4.61, 0.736, 16.214], [3.009, 1.904, 12.302], [4.552, 9.135, 14.55]]}, "notes_on_the_results": {"known_limit": "Where our DFT code holds a lanthanide's 4f shell in the core, it uses pslibrary's PAW files with an added f projector. That projector was set by agreement with VASP, so a repeat in VASP isn't wholly independent. "}, "run_times": ["melt and quench of 2 cells with the learned potential PET-MAD, 64 runs (153 atoms): 1,889 to 3,567 s each on 4 vCPUs (AMD EPYC, Intel Xeon).", "r²SCAN relaxation in our DFT code, 128 runs (153 atoms): 100 to 646 s each on 16 vCPUs (AMD EPYC, Intel Xeon).", "HSE06 single point in our DFT code, 4 runs (153 atoms): 414 to 759 s each on 16 vCPUs (AMD EPYC)."]}